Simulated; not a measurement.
{"series": "The ions of TiCl2Brₙ, in the gas", "what_changes": "the number of Br ligands, n", "about": "These values are gathered from the members' own records, and the series may have further members that aren't given here. A pair of members is compared in the methods that have both. The methods disagree on it if two put it in opposite orders, each by more than any stated margin, and it's otherwise too close to tell if one is within that margin. Signs are counted likewise. A percentage is null where the mean size is within the margin. Agreement between methods doesn't show that they're right.", "quantities": [{"quantity": "the vertical ionisation energy, in eV", "methods_and_checks": ["Single points in PySCF, in a triple-zeta basis with diffuse functions (quadruple zeta for CCSD(T)), on ωB97X-D3(BJ) structures, with a shared spin–orbit shift and, unless the value is vertical, zero-point energy. A member may never have been made. The check that follows covers only the members that are marked as within it. On 24 measured vertical ionisation energies of transition metals' compounds (d⁰ and d¹⁰ halides and oxides, metallocenes and two carbonyls), ωB97M-V is off by a mean of 0.22 eV (2.3%), which passes the limit of 5% that was set beforehand, as do its trends."], "members": [{"member": "TiCl2Br", "note": "It's within the check. ωB97M-V is 0.41 eV from CCSD(T) for this value, so the main value is unsure. CCSD(T) is unsure, since its triples move it by 0.86 eV for this value.", "ωB97M-V": 9.35, "PBE0-D3(BJ)": 9.11, "r²SCAN-D4": 8.75, "B2GP-PLYP-D3(BJ)": 8.78, "CCSD(T)": 8.95}, {"member": "TiCl2Br2", "note": "It's within the check.", "ωB97M-V": 10.87, "PBE0-D3(BJ)": 10.61, "r²SCAN-D4": 10.47, "B2GP-PLYP-D3(BJ)": 10.79, "CCSD(T)": 10.87}], "agreement": {"margin": 0.05, "all methods": {"on_each_member's_sign": {"agree": 2, "disagree": 0}, "on_each_pair's_order": {"agree": 1, "disagree": 0}}, "PBE0-D3(BJ) against ωB97M-V": {"on_each_member's_sign": {"agree": 2, "disagree": 0}, "on_each_pair's_order": {"agree": 1, "disagree": 0}, "mean_difference": -0.25, "mean_absolute_difference_as_percent_of_the_mean_size": 2.5, "mean_absolute_difference_in_changes_between_members_as_percent_of_their_mean_size": 1.3}, "r²SCAN-D4 against ωB97M-V": {"on_each_member's_sign": {"agree": 2, "disagree": 0}, "on_each_pair's_order": {"agree": 1, "disagree": 0}, "mean_difference": -0.5, "mean_absolute_difference_as_percent_of_the_mean_size": 4.9, "mean_absolute_difference_in_changes_between_members_as_percent_of_their_mean_size": 13.2}, "B2GP-PLYP-D3(BJ) against ωB97M-V": {"on_each_member's_sign": {"agree": 2, "disagree": 0}, "on_each_pair's_order": {"agree": 1, "disagree": 0}, "mean_difference": -0.325, "mean_absolute_difference_as_percent_of_the_mean_size": 3.2, "mean_absolute_difference_in_changes_between_members_as_percent_of_their_mean_size": 32.2}, "CCSD(T) against ωB97M-V": {"on_each_member's_sign": {"agree": 2, "disagree": 0}, "on_each_pair's_order": {"agree": 1, "disagree": 0}, "mean_difference": -0.2, "mean_absolute_difference_as_percent_of_the_mean_size": 2.0, "mean_absolute_difference_in_changes_between_members_as_percent_of_their_mean_size": 26.3}}}, {"quantity": "the adiabatic ionisation energy, in eV", "methods_and_checks": ["Single points in PySCF, in a triple-zeta basis with diffuse functions (quadruple zeta for CCSD(T)), on ωB97X-D3(BJ) structures, with a shared spin–orbit shift and, unless the value is vertical, zero-point energy. A member may never have been made. Each ion has the lowest form that any start reached. Other isomers weren't searched for, and may lie lower. The check that follows covers only the members that are marked as within it. On 23 measured adiabatic ionisation energies of transition metals' compounds (small oxides, carbonyls, Cp compounds and three monofluorides), ωB97M-V is off by a mean of 0.22 eV (2.9%), which passes the limit of 5% that was set beforehand, as do its trends."], "members": [{"member": "TiCl2Br", "note": "ωB97M-V is 0.37 eV from CCSD(T) for this value, so the main value is unsure. CCSD(T) is unsure, since its triples move it by 0.76 eV for this value.", "ωB97M-V": 9.09, "PBE0-D3(BJ)": 8.87, "r²SCAN-D4": 8.56, "B2GP-PLYP-D3(BJ)": 8.6, "CCSD(T)": 8.73}, {"member": "TiCl2Br2", "ωB97M-V": 10.44, "PBE0-D3(BJ)": 10.31, "r²SCAN-D4": 10.32, "B2GP-PLYP-D3(BJ)": 10.45, "CCSD(T)": 10.53}], "agreement": {"margin": 0.05, "all methods": {"on_each_member's_sign": {"agree": 2, "disagree": 0}, "on_each_pair's_order": {"agree": 1, "disagree": 0}}, "PBE0-D3(BJ) against ωB97M-V": {"on_each_member's_sign": {"agree": 2, "disagree": 0}, "on_each_pair's_order": {"agree": 1, "disagree": 0}, "mean_difference": -0.175, "mean_absolute_difference_as_percent_of_the_mean_size": 1.8, "mean_absolute_difference_in_changes_between_members_as_percent_of_their_mean_size": 6.7}, "r²SCAN-D4 against ωB97M-V": {"on_each_member's_sign": {"agree": 2, "disagree": 0}, "on_each_pair's_order": {"agree": 1, "disagree": 0}, "mean_difference": -0.325, "mean_absolute_difference_as_percent_of_the_mean_size": 3.3, "mean_absolute_difference_in_changes_between_members_as_percent_of_their_mean_size": 30.4}, "B2GP-PLYP-D3(BJ) against ωB97M-V": {"on_each_member's_sign": {"agree": 2, "disagree": 0}, "on_each_pair's_order": {"agree": 1, "disagree": 0}, "mean_difference": -0.24, "mean_absolute_difference_as_percent_of_the_mean_size": 2.6, "mean_absolute_difference_in_changes_between_members_as_percent_of_their_mean_size": 37.0}, "CCSD(T) against ωB97M-V": {"on_each_member's_sign": {"agree": 2, "disagree": 0}, "on_each_pair's_order": {"agree": 1, "disagree": 0}, "mean_difference": -0.135, "mean_absolute_difference_as_percent_of_the_mean_size": 2.3, "mean_absolute_difference_in_changes_between_members_as_percent_of_their_mean_size": 33.3}}}, {"quantity": "the adiabatic electron affinity, in eV", "methods_and_checks": ["Single points in PySCF, in a triple-zeta basis with diffuse functions (quadruple zeta for CCSD(T)), on ωB97X-D3(BJ) structures, with a shared spin–orbit shift and, unless the value is vertical, zero-point energy. A member may never have been made. Each ion has the lowest form that any start reached. Other isomers weren't searched for, and may lie lower. The check that follows covers only the members that are marked as within it. On 36 measured adiabatic electron affinities of transition metals' compounds (mostly oxides and carbonyls, with only two halides), ωB97M-V is off by a mean of 0.20 eV (9.8%), which passes the limit of 12% that was set beforehand, as do its trends."], "members": [{"member": "TiCl2Br", "ωB97M-V": 2.28, "PBE0-D3(BJ)": 2.12, "r²SCAN-D4": 1.92, "B2GP-PLYP-D3(BJ)": 2.07, "CCSD(T)": 2.05}, {"member": "TiCl2Br2", "note": "ωB97M-V is 0.43 eV from CCSD(T) for this value, so the main value is unsure. CCSD(T) is unsure, since its triples move it by 0.73 eV for this value.", "ωB97M-V": 3.21, "PBE0-D3(BJ)": 2.91, "r²SCAN-D4": 2.52, "B2GP-PLYP-D3(BJ)": 2.64, "CCSD(T)": 2.78}], "agreement": {"margin": 0.05, "all methods": {"on_each_member's_sign": {"agree": 2, "disagree": 0}, "on_each_pair's_order": {"agree": 1, "disagree": 0}}, "PBE0-D3(BJ) against ωB97M-V": {"on_each_member's_sign": {"agree": 2, "disagree": 0}, "on_each_pair's_order": {"agree": 1, "disagree": 0}, "mean_difference": -0.23, "mean_absolute_difference_as_percent_of_the_mean_size": 8.4, "mean_absolute_difference_in_changes_between_members_as_percent_of_their_mean_size": 15.1}, "r²SCAN-D4 against ωB97M-V": {"on_each_member's_sign": {"agree": 2, "disagree": 0}, "on_each_pair's_order": {"agree": 1, "disagree": 0}, "mean_difference": -0.525, "mean_absolute_difference_as_percent_of_the_mean_size": 19.1, "mean_absolute_difference_in_changes_between_members_as_percent_of_their_mean_size": 35.5}, "B2GP-PLYP-D3(BJ) against ωB97M-V": {"on_each_member's_sign": {"agree": 2, "disagree": 0}, "on_each_pair's_order": {"agree": 1, "disagree": 0}, "mean_difference": -0.39, "mean_absolute_difference_as_percent_of_the_mean_size": 14.2, "mean_absolute_difference_in_changes_between_members_as_percent_of_their_mean_size": 38.7}, "CCSD(T) against ωB97M-V": {"on_each_member's_sign": {"agree": 2, "disagree": 0}, "on_each_pair's_order": {"agree": 1, "disagree": 0}, "mean_difference": -0.33, "mean_absolute_difference_as_percent_of_the_mean_size": 12.0, "mean_absolute_difference_in_changes_between_members_as_percent_of_their_mean_size": 21.5}}}, {"quantity": "the peak of the total cross section for ionisation by electrons, in Å²", "methods_and_checks": ["The binary-encounter-Bethe (BEB) model, on PySCF's Hartree–Fock orbitals with its threshold moved to DFT's ionisation energy, or on G₀W₀'s levels from ωB97X-D3(BJ). Both have core potentials beyond Ne. On 1 measured peak cross section of a transition metal's compound, BEB on Hartree–Fock's levels is off by 0.30 Å² (2.0%), but that is too few to judge."], "members": [{"member": "TiCl2Br", "BEB on Hartree–Fock's levels": 12.9, "BEB on G₀W₀'s levels": 14.3}, {"member": "TiCl2Br2", "BEB on Hartree–Fock's levels": 15.9, "BEB on G₀W₀'s levels": 18.2}], "agreement": {"BEB on G₀W₀'s levels against BEB on Hartree–Fock's levels": {"on_each_member's_sign": {"agree": 2, "disagree": 0}, "on_each_pair's_order": {"agree": 1, "disagree": 0}, "mean_difference": 1.85, "mean_absolute_difference_as_percent_of_the_mean_size": 12.8, "mean_absolute_difference_in_changes_between_members_as_percent_of_their_mean_size": 30.0}}}, {"quantity": "the mean static electronic polarisability, in Å³", "methods_and_checks": ["ωB97M-V without its VV10 term, in PySCF, with all electrons in x2c-TZVPPall and diffuse functions. The polarisability is the electronic part alone, from the dipole in small static fields. The check that follows covers only the members that are marked as within it. On 16 measured polarisabilities (of hydrides, halides, three metallocenes and OsO4), ωB97M-V is off by a mean of 0.31 Å³ (3.6%), which passes the limit of 6% that was set beforehand, as do its trends."], "members": [{"member": "TiCl2Br", "ωB97M-V": 12.6}, {"member": "TiCl2Br2", "ωB97M-V": 16.2}]}]}